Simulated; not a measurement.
{"formula": "Ca2LaTaO6", "space_group": "Pc", "property": "spin–orbit splittings at the band edges", "method": {"name": "r²SCAN with spin–orbit coupling", "program": "dft", "known_error": "In our tests on 11 semiconductors with no atom heavier than tellurium, r²SCAN's split-off energies were typically 5% under the measured ones (in Carrier and Wei, arXiv:cond-mat/0403409), while its gaps are usually too narrow, and its spin splittings have had only one test against measurement (Sakano et al., arXiv:1205.3005)."}, "notes": ["The bands, and so the gap, were made self-consistent with spin–orbit coupling, with no atom moved.", "Coordinates of k are in the reciprocal axes of the conventional cell.", "The remaining notes are on the crystal's structure and ground state.", "In a wide-gap oxide of Ti, V, Nb, Ta, Mo or W, the gap in r²SCAN is typically 0 to 15% below the measured edge of absorption, by our tests."], "values": {"r²SCAN_gap_without_the_coupling_eV": 4.56, "r²SCAN_gap_with_the_coupling_eV": 4.53, "valence_top_at": "near k = (0.06, 0.5, 0.15)", "conduction_bottom_at": "Γ", "valence_spin_splitting_meV": 1, "conduction_spin_splitting_meV": 0, "conduction_spin_splitting_coefficient_α_eV_Å": "under 0.05"}, "structure": {"cell": {"a": 5.661, "b": 5.901, "c": 9.926, "beta": 124.64}, "sites": [["Ca", "2a", 0, 0.1954, 0], ["Ca", "2a", 0.2287, 0.2478, 0.7458], ["La", "2a", 0.4611, 0.3029, 0.4909], ["Ta", "2a", 0.7268, 0.2476, 0.2435], ["O", "2a", 0.0669, 0.068, 0.2984], ["O", "2a", 0.3899, 0.4278, 0.1931], ["O", "2a", 0.4829, 0.0307, 0.6759], ["O", "2a", 0.6167, 0.2979, 0.0162], ["O", "2a", 0.8459, 0.1951, 0.4742], ["O", "2a", 0.9691, 0.4708, 0.8132]], "relaxed_in": "r²SCAN", "starting_structure": "a calculated one from the Materials Project"}, "ground_state": {"method": "r²SCAN", "program": "dft", "energy_above_hull_meV_per_atom": 0, "magnetic_order": "none"}, "notes_on_the_results": {"notes": ["Without the coupling, neither edge is a threefold level that lies clear of the other bands, so no split-off energy is given.", "Spins at the valence edge: the band's two branches lie 1.5 meV apart. The edge lies 0.174 Å⁻¹ from the zone-boundary point k = (0, 0.5, 0), where time reversal makes them meet, and 11 meV higher than the band there. That is more than the splitting, so the edge has been moved by something else, and no linear coefficient describes it.", "Spins at the conduction edge: the band's two branches lie within 1 meV of each other. Near Γ they have no splitting that is linear in k, or one with a coefficient under 0.05 eV Å. The fit gives about 0.033, which is too small to be resolved here."]}, "run_times": {"this_property": ["r²SCAN+SOC single point with band energies (20 atoms, 36 k-points, with a search for the band edges over many further k-points): 2.5 min on 16 vCPUs (AMD EPYC)."]}}